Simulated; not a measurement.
{"fragment": "SiH2Cl", "formula": "SiH2Cl", "covered_by": "iPr-amd*, 2 in the cell, or 1.3 a nm²", "abbreviations": {"iPr-amd": "N,N'-diisopropylacetamidinate, C8H17N2"}, "face": "CoSi(100)", "about": "Part of a network of reactions for the thermal atomic layer deposition of CoSi on itself. The slab was cut from the crystal at rev-vdW-DF2's lattice (a = 4.419 Å), and is 7.5 Å thick, with its lowest 50% of atoms held and Co and Si outermost. In rev-vdW-DF2 it had the lowest surface energy, by only 1 to 3%, of 29 endings of 6 low-index faces that aren't polar, each in its smallest cell, at chemical potentials midway between those of the film's equilibria with its two neighbouring solids. In rev-vdW-DF2's tests of this slab with Cl, CO and an adatom, a finer k-mesh than the energies' moved an energy of adsorption by up to 0.008 eV (0.5%), a wider cell (where the site was the same) by 0.005 eV (0.3%), and more held layers by 0.01 eV (0.7%), where the percentages are of those energies' mean size. The clean slab has no moment in rev-vdW-DF2, but r²SCAN+rVV10 has a magnetic state that is 20 meV an atom lower, which isn't used.", "method": "Plane-wave PAW DFT in our DFT code. rev-vdW-DF2 made the structures and vibrations, from starts that learned potentials proposed, and r²SCAN+rVV10, optB88-vdW and RPBE are single points on those structures. optB88-vdW is close kin to rev-vdW-DF2, so their agreement shows little. RPBE has no dispersion, so it binds large fragments too weakly, to the slab and to each other. A star marks what is adsorbed. Energies are electronic, with no zero-point energy unless they say so. PET-MAD ran with D3 dispersion. The slab is Co64Si64, with its lowest 64 atoms held, in a cell of 1.56 nm² by 25 Å, with a dipole correction. Its k-mesh is 2×2 shifted for structures and 2×2 shifted for energies, which are extrapolated from a Gaussian smearing of 0.2 eV. Each energy had a search for lower electronic states. rev-vdW-DF2's also tested for a magnet, and the other methods have spin only where it found one. In a bond or a structure the slab's atoms are marked (s) and the layer's (l), and z is from the slab's highest atom under the layer alone. Atoms count as bonded within 1.22 times the sum of their covalent radii plus 0.1 Å, and hollows of different stacking aren't told apart. Wavenumbers are with the slab held still, so by the reduced mass the stretch of a bond to one of its atoms is too low, by up to about half where that atom is much the lighter. The layer is held still too, so the stretch of a heavy atom's bond to one of its light atoms can be several times too low. The layer's copies are spectators, and whatever the equation names is added to them. Every structure has that same count, which stay whole on the slab but are arranged anew, and its energy is taken against the layer alone, as its own search arranged it, which needn't be the lowest way. What is added can squeeze the spectators into the rest of a small cell, which can cost more than on a wide face at this coverage. Only a metal atom that is added, bare or in a complex, may bond to spectators, and not if one of its ligands is their like. Any other bond to one counts as another species, and so as another step. Whether such a layer would form, or last at a process's temperature, isn't tested here.", "the_layer_alone_in_rev-vdW-DF2": {"copies_by_their_bonds": {"N to 1 Co; N to 1 Si": 2}}, "known_errors": ["Against 9 binding energies of H, O and small molecules on Ru, Rh and Ir, derived from measurements, the mean absolute error was 0.33 eV (29% of the mean size) in rev-vdW-DF2, 0.49 (43%) in r²SCAN+rVV10, 0.33 (29%) in optB88-vdW and 0.29 (25%) in RPBE. In rev-vdW-DF2, all of them were too strong. RPBE's error is mostly that of NH₃ and two alkanes, which it binds too weakly or not at all. In rev-vdW-DF2, 7 differences between them of over 0.2 eV (0.61 on average) were 25% off, and 100% had the right sign. So rev-vdW-DF2 missed our pass mark (0.2 eV and 25%, with differences under 50% off and 85% right in sign). Trends between faces are barely tested. No measured case had a halogen, a precursor or a large ligand, or was on Mo or a compound.", "That check is of clean faces. Among spectators only two values were checked, water's binding among O on Ru and CO's barrier to burning among O on Rh (with 0.44 of a layer, against the measured 0.5), and the mean absolute error was 0.18 eV (20% of the mean size) in rev-vdW-DF2, 0.33 (37%) in r²SCAN+rVV10, 0.18 (21%) in optB88-vdW and 0.27 (30%) in RPBE. These are too few for a pass.", "A lower arrangement may exist. A fragment that is no step's reactant has seldom had such a start.", "Of 161 random states and tops on covered faces, a search twice as long from another seed found one lower by over 0.1 eV for 29 (18%), by 1.12 eV at most, and only a higher one for 25. It found one for 1 of the 2 that had none.", "In 14 random cases with no spin in the narrower cells, VASP's r²SCAN+rVV10 gave the saddles' heights over their two ends within 0.008 eV of this program's on average (1.0% of their mean size), and 0.04 eV at worst."], "search": "The learned potential PET-MAD relaxed 72 starts, and then 48 changes to the lowest. Some were set aside, as it broke up (5 starts). Another learned potential relaxed the lowest again. DFT relaxed 4 of the proposed structures.", "reaction": "SiH4(g) + HCl(g) → SiH2Cl* + 1.5 H2(g)", "its_energy_eV": {"covered": {"rev-vdW-DF2": -2.48, "r²SCAN+rVV10": -2.75, "optB88-vdW": -2.35, "RPBE": -1.33, "range": "1.42 eV, 64% of their mean size (0.40 eV without RPBE)", "signs": "agree"}, "clean": {"rev-vdW-DF2": -2.28, "r²SCAN+rVV10": -2.54, "optB88-vdW": -2.12, "RPBE": -1.39}}, "rise_from_the_clean_face_eV": {"rev-vdW-DF2": -0.19, "r²SCAN+rVV10": -0.2, "optB88-vdW": -0.23, "RPBE": 0.05, "range": "0.28 eV, 167% of their mean size (0.04 eV without RPBE)", "signs": "differ, but only by RPBE's"}, "in_rev-vdW-DF2": {"bonded": "Si to 2 Co and 2 Si; H to 1 Co; Cl to 1 Co", "bonded_on_the_clean_face": "Si to 2 Co and 2 Si; H to 1 Co; Cl to 1 Co", "bonds_to_the_slab_Å": {"Si1–Co(s)": [2.24, 2.27], "Si1–Si(s)": [2.72, 2.81], "H3–Co(s)": [1.58], "Cl4–Co(s)": [2.53]}, "own_bonds_Å": {"Si1–H2": 1.5, "Si1–H3": 1.75, "Si1–Cl4": 2.3}, "bader_charge_e": -0.18, "bader_charges_e": {"Si1": 1.56, "H2": -0.64, "H3": -0.42, "Cl4": -0.68}, "work_function_eV": {"the_layer_alone": 3.44, "with_it": 3.51}, "wavenumbers_cm-1": "91 104 157 231 261 343 503 616 725 918 1658 2099", "to_the_nearest_spectators_Å": ["H3–H(l) 2.42", "Cl4–H(l) 2.98"], "structure_Å": "Si1 0.00 0.00 1.21; H2 0.30 -0.77 2.46; H3 -1.70 0.32 1.45; Cl4 0.67 2.03 2.07; Co(s) 0.72 -0.48 -0.89; Si(s) -0.39 1.72 -0.98; Si(s) -0.88 -2.17 -0.18; Co(s) -1.80 0.07 -0.11; Co(s) 1.22 3.11 -0.15; H(l) -3.14 -1.11 2.77; H(l) 2.50 3.69 3.74"}, "notes": ["Some of the clean face's values are from a cell of another width."], "run_times": ["a search for a fragment's layers with the learned potential PET-MAD (236 atoms): 4,004 s on 16 vCPUs (AMD EPYC).", "anneals by molecular dynamics, and relaxations with a learned potential, and not DFT (182 atoms): 47 s on one shared H100.", "relaxations with a learned potential, and not DFT, 2 runs (182 to 186 atoms): 3 s each on one shared H100.", "rev-vdW-DF2 relaxation of a slab in our DFT code, 8 runs (182 to 186 atoms): 269 to 893 s each on 16 vCPUs (AMD EPYC, Intel Xeon).", "rev-vdW-DF2 single point on a slab in our DFT code, with a search for lower electronic states, 3 runs (182 to 186 atoms): 168 to 2,221 s each on 16 vCPUs (AMD EPYC, Intel Xeon).", "a search for a fragment's poses with the learned potential PET-MAD (132 atoms): 242 s on 16 vCPUs (AMD EPYC).", "a search for a fragment's poses among spectators with the learned potential PET-MAD (186 atoms): 1,248 s on 16 vCPUs (AMD EPYC).", "r²SCAN+rVV10 single point on a slab in our DFT code, with a search for lower electronic states, 2 runs (182 to 186 atoms): 288 to 472 s each on 16 vCPUs (AMD EPYC).", "optB88-vdW single point on a slab in our DFT code, with a search for lower electronic states, 2 runs (182 to 186 atoms): 71 to 107 s each on 16 vCPUs (AMD EPYC).", "RPBE single point on a slab in our DFT code, with a search for lower electronic states, 2 runs (182 to 186 atoms): 43 to 44 s each on 16 vCPUs (AMD EPYC).", "rev-vdW-DF2 force constants of an adsorbate by finite differences in our DFT code (186 atoms): 589 s on 16 vCPUs (AMD EPYC)."]}